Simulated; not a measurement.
{"formula": "CsInPo2", "space_group": "I4/mcm", "property": "Bader charges", "method": {"name": "r²SCAN+rVV10, with Bader's analysis of the density", "program": "our DFT code", "known_error": "In our tests on over 100 crystals, our DFT code's and VASP's mean charges of an element differed by 0.01 e in the median, and by about 0.3 e at most, in perchlorates, where our DFT code's match a calculation with all the electrons."}, "notes": ["A Bader charge is not an oxidation state: in a salt it's usually smaller, and in an alloy it also counts how the atoms share the space.", "Our own script averages the atoms' charges, and gives any maximum of the density on a bond between two like atoms of a non-metal or metalloid to those atoms.", "The values leave out spin–orbit coupling.", "The remaining notes are on the crystal's structure and ground state.", "Nearly all the compounds of Po from which the hull is built are copies of like elements' compounds, so a missing competing phase is likelier than usual.", "Without spin–orbit coupling, the gap in r²SCAN+rVV10 of a compound of Pb, Bi or Po can be far wider than the real one, as it is in PbTe and Bi₂Te₃.", "With spin–orbit coupling a gap in r²SCAN+rVV10 is usually too narrow, so it needn't be nearer the real one than the gap without."], "values": {"mean_charges_e": {"Cs": 0.73, "In": 0.67, "Po": -0.7}, "mean_basin_volumes_Å3": {"Cs": 36.5, "In": 26.0, "Po": 50.9}}, "structure": {"cell": {"a": 9.282, "c": 7.63}, "sites": [["Cs", "4a", 0, 0, 0.25], ["In", "4b", 0, 0.5, 0.25], ["Po", "8h", 0.1688, 0.6688, 0]], "relaxed_in": "r²SCAN+rVV10", "starting_structure": "a guess, made by putting other elements into another crystal's structure, with its cell estimated from like compounds, by learned potentials and a fit to DFT's volumes"}, "ground_state": {"method": "r²SCAN+rVV10", "program": "our DFT code", "energy_above_hull_meV_per_atom": 0, "magnetic_order": "none"}, "run_times": {"this_property": ["Our DFT code, r²SCAN+rVV10 single point with Bader charges (8 atoms, 5×5×5 k-mesh): 20 s on 4 vCPUs (AMD EPYC)."]}}